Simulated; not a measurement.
{"material": "amorphous Sb₃₈As₂₀Te₄₂", "nominal_atomic_percent": {"As": 20.0, "Sb": 38.0, "Te": 42.0}, "how_its_cells_were_made": "A learned potential (a NEP) cooled 6 melts of about 100 atoms (starting temperature 1200 K) at 0.7 to 6.3 K/ps, under 0.3 GPa, and another, PET-MAD, annealed them. VASP, in r²SCAN+rVV10 without spin, then relaxed each glass's atoms and volume at 0 K. The melts were cooled under a load, which was chosen to bring six trial glasses near their measured densities. So fast a quench leaves more disorder than a real glass has, and the composition may really crystallise or unmix.", "cell": "Number 4 of 6. One cell's values scatter about the glass's.", "atoms_in_the_cell": {"As": 20, "Sb": 38, "Te": 42}, "structure": {"method": "A learned potential's quench, last relaxed in r²SCAN+rVV10 by our DFT code.", "cubic_cell_side_angstrom": 14.901, "positions_angstrom": {"As": [[13.73, 2.74, 14.56], [6.04, 2.24, 13.58], [12.07, 0.81, 2.99], [7.02, 12.29, 2.73], [4.52, 5.57, 12.73], [11.2, 12.56, 11.8], [6.53, 5.04, 3.01], [7.39, 8.93, 4.33], [4.91, 2.41, 0.86], [11.85, 0.01, 12.09], [10.45, 14.36, 8.53], [10.62, 11.08, 4.16], [1.77, 10.91, 5.23], [2.36, 7.07, 9.92], [11.13, 12.13, 9.35], [13.4, 11.49, 14.74], [4.63, 4.79, 1.46], [13.21, 12.87, 6.13], [11.39, 14.54, 6.23], [10.48, 9.56, 2.25]], "Sb": [[2.61, 8.81, 7.84], [13.65, 11.49, 12.04], [6.72, 2.49, 10.13], [10.73, 7.76, 10.92], [2.28, 4.1, 2.63], [14.58, 8.21, 1.81], [12.96, 12.4, 3.51], [6.59, 0.39, 6.37], [5.86, 14.77, 2.03], [8.45, 10.77, 0.97], [6.47, 7.97, 6.65], [13.73, 6.49, 9.04], [1.0, 13.51, 5.89], [12.35, 0.96, 9.65], [1.35, 4.39, 6.84], [11.34, 9.97, 6.63], [7.84, 0.39, 14.71], [4.27, 7.83, 14.15], [0.06, 14.11, 12.14], [7.0, 4.84, 13.64], [12.46, 4.87, 0.57], [5.5, 7.54, 3.01], [9.41, 7.4, 3.45], [10.45, 3.4, 10.28], [14.47, 6.57, 12.39], [2.25, 1.68, 9.29], [2.88, 12.66, 8.99], [9.2, 13.41, 3.81], [5.57, 11.37, 4.86], [10.77, 3.06, 3.75], [8.57, 11.29, 9.67], [5.77, 4.1, 5.44], [14.54, 1.78, 3.0], [5.5, 11.53, 14.6], [4.98, 6.57, 10.3], [11.71, 1.06, 0.33], [4.31, 0.04, 12.42], [0.1, 1.97, 5.8]], "Te": [[4.61, 4.02, 8.99], [1.73, 8.51, 12.03], [9.82, 3.25, 0.93], [3.3, 10.96, 3.05], [14.34, 10.04, 4.42], [4.99, 9.89, 12.33], [7.98, 12.82, 6.51], [9.0, 9.71, 11.98], [3.65, 13.65, 0.29], [7.11, 13.14, 12.93], [0.19, 3.66, 9.34], [0.85, 10.3, 0.26], [4.11, 6.4, 5.74], [0.44, 5.91, 0.09], [4.36, 13.94, 5.08], [9.43, 1.11, 12.0], [7.94, 5.6, 6.73], [11.51, 7.47, 5.31], [2.21, 2.01, 12.08], [5.26, 0.05, 9.48], [14.9, 6.88, 6.46], [7.73, 1.49, 3.97], [13.07, 4.78, 3.36], [10.15, 13.08, 0.84], [2.5, 12.58, 11.86], [14.8, 14.56, 9.06], [0.73, 10.8, 8.63], [8.66, 2.46, 8.06], [12.79, 9.14, 9.35], [2.36, 2.08, 0.49], [3.19, 2.27, 4.61], [9.02, 9.01, 8.07], [4.77, 10.63, 8.55], [12.31, 8.15, 13.29], [11.28, 5.41, 8.24], [6.94, 7.79, 0.48], [12.82, 3.77, 12.3], [1.81, 7.37, 3.4], [8.27, 5.24, 11.09], [0.94, 14.05, 3.15], [14.23, 13.95, 0.13], [12.15, 2.19, 6.48]]}}, "density": {"method": "The volume that VASP's r²SCAN+rVV10 gave after the learned potential's quench.", "known_error": "It was about 4% under the measured density in 32 chalcogenide glasses and films.", "g_per_cm3": 5.76}, "thermal_conductivity": {"method": "Calculated by the harmonic theory of Allen and Feldman, in r²SCAN+rVV10 without spin, by our plane-wave PAW DFT code. That relaxed the cell's atoms again at its volume, to 0.003 eV/Å, and found its force constants by perturbation theory, at 300 eV and Γ. They were interpolated to 4×4×4 wavevectors. The long-ranged forces of the Born charges are left out in this cell, where the filled and empty levels at that k-point, which may be a defect's, lie within 0.5 eV, and the levels there are smeared by 0.05 eV. A mode's diffusivity sums its couplings to the others by the heat flux, and we gave that sum's delta function a Gaussian's standard deviation of 0.29 meV, which is four spacings of the lower half of the modes. The modes have Bose–Einstein statistics, and the structure is frozen at every temperature. Anharmonicity, the long free paths of sound waves, any electrons' heat and a film's interfaces are left out.", "known_error": "It usually reads low, and it failed its check on changes. For about 35 chalcogenide glasses and films at room temperature, it gave a median of about 0.75 of the measured value, and 0.6 to 1.15 for eight in ten. Most bulk selenides read about 0.7, as did Ge₂Sb₂Te₅, the best-measured film, while one laboratory's films and two Te-rich glasses mostly read high. It followed the changes among bulk Ge–Ga–Se glasses, but among like tellurides it did worse than assuming none. Other temperatures are unchecked, and many such glasses soften or crystallise below 600 K.", "cautions": ["Some of these results are doubtful; see the notes after them."], "at_300_k_w_per_m_k": 0.155, "along_x_y_and_z_at_300_k_w_per_m_k": [0.156, 0.158, 0.151], "by_temperature_w_per_m_k": {"100 K": 0.146, "150 K": 0.151, "200 K": 0.153, "250 K": 0.154, "300 K": 0.155, "400 K": 0.155, "500 K": 0.156, "600 K": 0.156}, "notes_on_the_results": {"cautions": ["In this cell, some interpolated modes away from Γ are imaginary, and are left out."]}}, "notes_on_the_results": {"remarks": ["3 of the 6 melts showed Bragg peaks at first, and ended amorphous only when cooled again, faster."]}, "run_times": ["r²SCAN+rVV10 relaxation, perturbation theory and Allen–Feldman sums in our DFT code (100 atoms): 3,071 s on 16 vCPUs (AMD EPYC)."]}